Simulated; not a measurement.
{"formula": "Li8IrO6", "space_group": "R-3", "property": "band gap and magnetic moments under pressure", "method": {"name": "r²SCAN, from cells of slightly less and more volume with the shape and atoms relaxed, at 0 K", "program": "dft", "known_error": "In our tests of r²SCAN on nine mostly stiff crystals without moments, the gap's dE/d ln V was on average 1.0 eV from the measured one and its dE/dP 7 meV per GPa, though a soft crystal's error per GPa can be many times that, and those tests say nothing of a magnet's slopes."}, "notes": ["The values leave out spin–orbit coupling.", "The remaining notes are on the crystal's structure and ground state.", "The ground state's two gaps alone don't show whether spin–orbit coupling has inverted the bands.", "The magnetic orders were compared without spin–orbit coupling, which is strong on Ir, and can change which is lowest.", "r²SCAN can choose the wrong magnetic order, or give one to a crystal that really has none."], "caution": "Some of these results are doubtful; see the notes after them.", "structure": {"cell": {"a": 5.387, "c": 14.914}, "sites": [["Li", "6c", 0, 0, 0.3415], ["Li", "18f", 0.0159, 0.3676, 0.8827], ["Ir", "3a", 0, 0, 0], ["O", "18f", 0.0106, 0.3158, 0.0801]], "relaxed_in": "r²SCAN", "starting_structure": "a calculated one from the Materials Project"}, "values": {"gap_slope_with_pressure_meV_per_GPa": null, "gap_slope_with_log_volume_eV": null, "least_direct_gap_slope_with_log_volume_eV": null, "log_moment_slope_with_log_volume": null, "hydrostatic_bulk_modulus_GPa": null}, "ground_state": {"method": "r²SCAN", "program": "dft", "energy_above_hull_meV_per_atom": 13, "band_gap_eV": 0.27, "band_gap_with_spin_orbit_eV": 0.19, "magnetic_order": "antiferromagnetic"}, "notes_on_the_results": {"notes": ["Under pressure the cell has a strain that costs next to nothing, so no slope is given.", "Its elastic constants didn't settle whether the structure is mechanically stable, and these results are for it with its symmetry kept.", "The remaining notes are on the crystal's structure and ground state.", "Without a U, the gap in r²SCAN of a compound with moments on an open d shell can be several times too narrow.", "Spin–orbit coupling takes the ground state's largest spin moment from 0.50 to 0.17 μB."]}, "run_times": {"this_property": ["r²SCAN relaxation in a fixed cell, 7 runs (30 atoms, 168 k-points, spin-polarised): from 45 s (5 steps) to 97 s (11 steps) on 16 vCPUs (AMD EPYC), summing to 7.6 min."]}}